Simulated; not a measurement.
{"formula": "MgZnBi", "space_group": "C2/m", "property": "one free layer's structure and bands, and the energy to peel it off the crystal", "method": {"name": "r²SCAN+rVV10, with HSE06 for the gap that is marked so", "program": "dft", "known_error": "In our tests its exfoliation energies lay within the wide scatter of measurements for three crystals and 35% under the one measurement for a fourth, the gaps of 11 monolayers were on average a fifth narrower than tunnelling spectra give on a substrate (which itself narrows them), and the ionisation energies of three dichalcogenides were within 0.15 eV of the usual values on a substrate, so that with the narrow gaps their affinities came out 0.4 to 0.6 eV too large, while wide-gap BN's ionisation energy was 1.5 eV too small. Those tests were all without HSE06."}, "notes": ["Energies are for each Å² that the layer has in the crystal.", "Here k is in the reciprocal vectors of the layer's cell.", "The layer's other figures leave out spin–orbit coupling.", "The layer was relaxed with about 14 Å of vacuum between its images, keeping its symmetry, and wasn't tested for distortions or unstable vibrations. Its cell is converged to about 0.3% by its stress, with any steps made between relaxations in fixed cells.", "The space group and the ground state are the bulk crystal's, as are the sizes of the errors in the later notes, though their warnings about the method hold for the layer too."], "caution": "Some of these results are doubtful; see the notes after them.", "structure": {"free_layer": {"layer_group_in_its_standard_setting": "c2/m11", "cell": {"a": 4.282, "b": 5.104, "gamma": 114.8}, "columns": ["element", "x", "y", "height_Å"], "atoms": [["Mg", 0.0874, 0.1747, -1.383], ["Mg", 0.9126, 0.8253, 1.383], ["Zn", 0.3767, 0.7535, -0.486], ["Zn", 0.6233, 0.2465, 0.486], ["Bi", 0.793, 0.5861, -2.232], ["Bi", 0.207, 0.4139, 2.232]], "relaxed_in": "r²SCAN+rVV10"}, "bulk_crystal": {"cell": {"a": 9.423, "b": 4.342, "c": 7.301, "beta": 86.26}, "sites": [["Mg", "4i", 0.138, 0, 0.3697], ["Zn", "4i", 0.5588, 0, 0.6402], ["Bi", "4i", 0.1645, 0, 0.818]], "relaxed_in": "r²SCAN+rVV10", "starting_structure": "a calculated one from the Alexandria database"}}, "values": {"exfoliation_energy_meV_per_Å2": null, "exfoliation_energy_without_relaxing_the_layer_meV_per_Å2": 25.3, "layer_band_gap_eV": null, "layer_spacing_in_the_crystal_Å": 7.29, "shortest_contact_between_layers_Å": 3.86}, "ground_state": {"method": "r²SCAN+rVV10", "program": "dft", "energy_above_hull_meV_per_atom": 131, "magnetic_order": "none"}, "notes_on_the_results": {"notes": ["As the free layer relaxes it breaks or forms bonds (Bi–Zn goes from 4.11 to 3.14 Å), so it's no longer the crystal's layer. So the relaxed layer's figures are unreliable, and none is given as a value. Its structure is given as its runs left it.", "The layer changes its shape when it's freed, with atoms moving by up to 0.8 Å.", "Where the edges lie is less sure than the gap, since other valleys may come close.", "In HSE06, by the DFT code, at the same positions and without spin–orbit coupling, the layer's gap is 0.73 eV, direct or nearly so. The crystal's gap in HSE06 is zero.", "In the DFT code's r²SCAN+rVV10, the layer's gap is 0.31 eV with spin–orbit coupling and 0.62 eV without. The gaps alone don't show whether it has inverted the bands.", "The shortest contact between the crystal's layers is Bi–Bi, which may be partly a chemical bond, unlike those in the van der Waals crystals of our tests.", "The remaining notes are on the crystal's structure and ground state.", "The crystal's relaxation moved far from the starting structure."]}, "run_times": {"this_property": ["r²SCAN+rVV10 single point, 8 runs (6 atoms): from 10 s to 28 s (both of those: 1,521 k-points) on 16 vCPUs (AMD EPYC), summing to 2.5 min.", "r²SCAN+rVV10 single point, 3 runs (6 atoms, cell with vacuum): from 8 s (64 k-points) to 25 s (169 k-points) on 4 vCPUs (AMD EPYC), summing to 43 s.", "r²SCAN+rVV10 relaxation in a fixed cell, 4 runs (6 atoms, 169 k-points, cell with vacuum): from 12 s (4 steps) to 21 s (11 steps) on 16 vCPUs, summing to 62 s.", "r²SCAN+rVV10 single point with band energies, 2 runs (6 atoms, 64 k-points, bands at 96 k-points, cell with vacuum): 9 s each on 16 vCPUs (AMD EPYC).", "r²SCAN+rVV10 single point with band energies, 4 runs (6 atoms, 64 k-points, cell with vacuum): from 11 s (bands at 15 k-points) to 18 s (bands at 40 k-points) on 4 vCPUs (AMD EPYC), summing to 54 s.", "HSE06 single point with band energies (6 atoms, 54 k-points, bands at 6 k-points): 16 s on 32 vCPUs (AMD EPYC).", "HSE06 single point with band energies (6 atoms, 108 k-points, bands at 10 k-points): 14 s on 16 vCPUs (AMD EPYC).", "r²SCAN+rVV10+SOC single point with band energies, 2 runs (6 atoms, 36 k-points, cell with vacuum): 8 s (with a search for the band edges over many further k-points) and 9 s (bands at 13 k-points) on 16 vCPUs (AMD EPYC).", "Together these used 84 vCPU-minutes."]}}